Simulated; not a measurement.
{"formula": "MnAuSb", "space_group": "F-43m", "property": "dilute substitutional solute", "of": {"solute": "Mo"}, "method": {"name": "r²SCAN supercell, relaxed in a fixed cell and corrected for its strain", "program": "dft", "known_error": "In pure non-magnetic metals, plain r²SCAN missed 22 measured heats of solution by 0.13 eV on average and up to 0.5, 32 changes of volume by 0.6 Å³ and up to 3.8, with transition metals' the worst, and 18 bindings with a vacancy by 0.07 eV and up to 0.2, and all three heats at saturation were 0.3 to 0.7 eV too high; no compound was checked; no magnet was checked in this functional."}, "notes": ["One atom of Mo took the place of one of Au or Mn or Sb in an antiferromagnetic supercell of 60 atoms that repeats every 12.0 Å, and the atoms were relaxed in the fixed cell. Each of three unlike sites was calculated.", "The values leave out spin–orbit coupling.", "The remaining notes are on the crystal's structure and ground state.", "r²SCAN can give a metal moments that are too large, or that the real one lacks, and can choose the wrong order.", "r²SCAN's large moments on Mn made several metals' volumes over 5% too large in our tests."], "caution": "The crystal's structure or ground state is in some doubt; see the notes after the results.", "structure": {"cell": {"a": 6.415}, "sites": [["Mn", "4a", 0, 0, 0], ["Au", "4c", 0.25, 0.25, 0.25], ["Sb", "4b", 0.5, 0.5, 0.5]], "relaxed_in": "r²SCAN", "starting_structure": "a measured one from the Crystallography Open Database"}, "values": {"replaces": "Au", "heat_of_solution_from_its_element_eV": 1.22, "chemical_potential_of_the_replaced_atom_for_that_heat_from_its_element_eV": -0.23, "heat_of_solution_at_saturation_eV": 1.22, "change_of_volume_Å3_per_solute_atom": -2.2, "solute_moment_μB": 1.0}, "ground_state": {"method": "r²SCAN", "program": "dft", "energy_above_hull_meV_per_atom": 35, "magnetic_order": "antiferromagnetic"}, "notes_on_the_results": {"notes": ["Its heat of solution on Au is 1.22 eV, counted from bcc Mo (space group Im-3m). By these energies the host lies above a mixture of other phases, and so can't grow in equilibrium. The conditions that those would set stand in for its growth, with a chemical potential, counted from the element at 0 K, of −0.23 eV for Au. The heat would be 2.03 eV on Mn and 2.83 eV on Sb. None of the compounds of Mo that were calculated would form first in that growth, so the heat at saturation is the same. The higher the heat at saturation, the less dissolves. The host lies 35 meV per atom above its competing phases of other formulas, and is taken as level with them for the chemical potentials, which is a convention: setting them by the host and some of those phases could move a heat by many times that much.", "With the Mo on Au, relaxing moves the nearest atoms: 4 Mn by 0.04 Å inwards on average; 4 Sb by 0.02 to 0.17 Å inwards. The Mo ends 0.16 Å off the site, and as nearest neighbours has 4 Mn at 2.63 to 2.85 Å and 4 Sb at 2.67 to 2.71 Å. By the cell's stress and the host's bulk modulus, each atom of Mo would shrink the crystal by 2.2 Å³, or 10% of a mean atom's volume. The Mo has a moment of 0.97 μB. A real solute's may fluctuate or be screened, which this calculation can't show, and its size and heat depend on it. The cell has a net moment of 2.16 μB, along the solute's.", "On Mn the Mo would change the volume by +2.7 Å³, has a moment of 3.00 μB, and has 4 Au at 2.94 Å and 6 Sb at 3.09 to 3.27 Å. On Sb it would change the volume by −3.6 Å³, has a moment of 2.19 μB, and has 4 Au at 2.72 to 2.75 Å and 6 Mn at 2.84 to 3.31 Å.", "No site between the atoms was calculated. Each cell was relaxed again after the Mo had been pushed 0.3 Å off its place, so that no symmetry could hold it. That gained no more than 0.02 eV. A lower form may still have been missed. Zero-point motion and the entropy of vibrations are left out.", "The remaining notes are on the crystal's structure and ground state.", "In its magnetic order, a distortion strains the crystal by up to 0.9%, which is averaged out in the structure that is given."]}, "run_times": {"this_property": ["Choice of a supercell: 2 s on 16 vCPUs (AMD EPYC).", "r²SCAN single point, 12 runs (spin-polarised): from 65 s (60 atoms, 3×3×3 k-mesh) to 9.0 min (60 atoms, 96 k-points) on 16 vCPUs (AMD EPYC), summing to 40 min.", "r²SCAN relaxation in a fixed cell, 10 runs (60 atoms, 3×3×3 k-mesh, spin-polarised): from 2.2 min (4 steps) to 13 min (6 steps) on 16 vCPUs, summing to 58 min.", "Together these used 26 vCPU-hours.", "Its runs, timed or not, include those on the perfect crystal, but not any shared ones behind its elements' energies and its competing phases."]}}